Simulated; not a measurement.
{"formula": "CaPt2Si4", "space_group": "Pnma", "property": "plasma frequency and Fermi velocity", "method": {"name": "r²SCAN", "program": "The DFT code and BoltzTraP2 26.3.1", "known_error": "In our tests on 28 metals, its plasma frequencies missed the measured ones by 13% in the median and were mostly too high, most of all in the magnets Fe and FeSn, at 1.7 and 2.6 times the measured."}, "notes": ["BoltzTraP2 interpolated the bands from 4050 irreducible k-points. The sums over the Fermi surface are at 300 K, without spin–orbit coupling. The plasma frequency is Drude's, unscreened. All electrons are taken to have one mean free path λ, which isn't calculated. Correlations that make electrons heavier are left out."], "structure": {"cell": {"a": 16.303, "b": 4.263, "c": 6.487}, "sites": [["Ca", "4c", 0.1428, 0.25, 0.0125], ["Pt", "4c", 0.2119, 0.25, 0.5375], ["Pt", "4c", 0.471, 0.25, 0.7481], ["Si", "4c", 0.0627, 0.25, 0.454], ["Si", "4c", 0.3111, 0.25, 0.2313], ["Si", "4c", 0.3197, 0.25, 0.8315], ["Si", "4c", 0.4627, 0.25, 0.361]], "relaxed_in": "r²SCAN", "starting_structure": "a calculated one from the Alexandria database"}, "values": {"plasma_frequency_eV": 1.92, "rms_fermi_velocity_1e5_m_per_s": 4.97, "resistivity_times_mean_free_path_1e-16_ohm_m2": 69.3, "lowest_plasma_frequency_eV": 1.64, "highest_plasma_frequency_eV": 2.13, "resistivity_times_mean_free_path_along_best_axis_1e-16_ohm_m2": 59.9, "resistivity_times_mean_free_path_along_worst_axis_1e-16_ohm_m2": 81.3}, "ground_state": {"method": "r²SCAN", "program": "dft", "energy_above_hull_meV_per_atom": 106, "magnetic_order": "none"}, "notes_on_the_results": {"notes": ["The plasma frequency is 2.13 eV along c, 1.97 along b and 1.64 along a, with a root mean square of 1.92. On their own k-mesh, these sums have 0.092 states per eV and atom at the Fermi level.", "The resistivity times λ is 59.9 × 10⁻¹⁶ Ω m² along c, 70.1 along b and 81.3 along a, with a harmonic mean of 69.3."]}, "run_times": {"this_property": ["r²SCAN single point with band energies, 17 runs (28 atoms, 100 k-points): from 18 s (bands at 96 k-points) to 2.0 min (bands at 675 k-points) on 16 vCPUs, summing to 21 min.", "BoltzTraP2, band interpolation and Boltzmann transport, 5 runs (28 atoms, 9 bands): from 2 s (42 irreducible k-points) to 14 s (1,480 irreducible k-points) on 4 vCPUs (AMD EPYC), summing to 27 s.", "BoltzTraP2, band interpolation and Boltzmann transport (28 atoms, 9 bands, 4,050 irreducible k-points): 63 s on 32 vCPUs (AMD EPYC).", "Together these used 6.3 vCPU-hours."]}}